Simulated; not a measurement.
{"formula": "La6Rh2IrPt", "space_group": "R3", "property": "Mössbauer parameters", "of": {"nucleus": "193Ir"}, "method": {"name": "r²SCAN", "program": "dft", "known_error": "These runs use's own PAW data, which differ from the ground state's."}, "notes": ["Spin–orbit coupling is left out, which can move the gradients at and beside Ir and Pt. In our tests it moved some heavy elements' by next to nothing, and Bi's in Bi₂Se₃ by over half."], "structure": {"cell": {"a": 7.23, "c": 20.006}, "sites": [["La", "9b", -0.0003, 0.3382, 0], ["La", "9b", -0.0006, 0.6599, 0.8308], ["Rh", "3a", 0, 0, 0.0786], ["Rh", "3a", 0, 0, 0.5802], ["Ir", "3a", 0, 0, 0.4163], ["Pt", "3a", 0, 0, 0.9164]], "relaxed_in": "r²SCAN", "starting_structure": "a calculated one from the Alexandria database"}, "values": {"sites": {"Ir": {"isomer_shift_mm_per_s": 3.59, "quadrupole_splitting_mm_per_s": -1.46, "Vzz_1e21_V_per_m2": -9.48, "asymmetry": 0, "Vzz_axis": "along c"}}}, "ground_state": {"method": "r²SCAN", "program": "dft", "energy_above_hull_meV_per_atom": 34, "magnetic_order": "none"}, "notes_on_the_results": {"notes": ["The parameters are for atoms at rest. Velocities are for the γ ray of 73 keV. The splitting has the sign of eQVzz, for the ground level's tabulated quadrupole moment Q of +751 mb (Stone, IAEA, INDC(NDS)-0833, 2021).", "By Löwdin's projections in the DFT code, Ir's d orbitals hold 8.11 electrons, and dxy + dx²−y² − (dxz + dyz)/2 − dz² is +0.03, with z along the axis of Vzz. These counts move charge from anions to cations, so they compare only between sites with like neighbours, and to about 0.03 electron. A positive imbalance makes Vzz more positive, but uneven p orbitals, which aren't counted, often outweigh it.", "The isomer shift is against Ir metal, from the density at the nucleus by a straight line that is fitted to the measured shifts of 7 sites. So few sites make the known error itself unsure, and five of them are complex ions, which we calculated in salts of our own choice."]}, "run_times": {"this_property": ["r²SCAN single point with electric field gradients (10 atoms, 1,600 k-points): 91 s on 16 vCPUs (Intel Xeon).", "r²SCAN single point with electric field gradients on a coarser k-mesh as a check (10 atoms, 9×9×9 k-mesh): 5.3 min on 4 vCPUs (Intel Xeon).", "r²SCAN single point (10 atoms, 7×7×7 k-mesh): 25 s on 16 vCPUs (AMD EPYC).", "Together these used 52 vCPU-minutes."]}}